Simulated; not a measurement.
{"formula": "La2Zn3Ga4Al", "space_group": "P-4m2", "property": "relaxed structure and formation energy", "method": {"name": "r²SCAN", "program": "dft", "known_error": "On alloys and other crystals with few anions or none in our tests, it missed measured formation enthalpies by 0.05 eV per atom and volumes by 1.5% on average. Its competing phases and elements may have used any of our builds. Put on one zero, their energies agreed within 0.13 meV per atom in nine of ten, but about one magnetic run in fifty ended in another state."}, "notes": ["A learned potential took the relaxation's first steps, and DFT finished it. No distortion of lower symmetry was looked for, except any that an order of spins or orbitals brings, so the crystal may be unstable against one.", "The hull is built from a list of measured and predicted phases of these elements, in the same method. Most of those were relaxed by a learned potential and then loosely by DFT, which in a few left the potential's cell as it was.", "The states at the Fermi level are averaged over about 0.1 eV.", "A label such as Zn1 counts that element's sites, in the structure's order.", "Our list of phases has no other structure of this formula, so none was compared."], "values": {"formation_energy_eV_per_atom": -0.582, "energy_above_hull_meV_per_atom": 1, "cohesive_energy_eV_per_atom": 3.3, "band_gap_eV": 0.0, "states_at_fermi_level_per_eV_per_atom": 0.26, "unenhanced_sommerfeld_coefficient_mJ_per_K2_per_mol_of_atoms": 0.62, "density_g_per_cm3": 6.59, "volume_Å3_per_atom": 19.64, "magnetic_order": "none", "dimensions_of_bonding": 3, "is_polar": false, "nearest_neighbours_Å": {"Zn–Ga": 2.47, "Ga–Al": 2.6, "La–Ga": 3.27}, "neighbours": {"La": "8 Ga (4 at 3.27 and 4 at 3.41 Å), 6 Zn (4 at 3.28 and 2 at 3.45 Å) and 2 Al at 3.45 Å", "Zn1": "4 Ga at 2.60 Å, 4 Al at 3.03 Å and 4 La at 3.45 Å [distorted cuboctahedron]", "Zn2": "5 Ga (1 at 2.47 and 4 at 2.56 Å) and 4 La at 3.28 Å", "Ga1 and Ga2": "4 Zn at 2.56 Å, 4 Ga at 3.03 Å and 4 La at 3.41 Å [distorted cuboctahedron]", "Ga3": "3 Zn (1 at 2.47 and 2 at 2.60 Å), 2 Al at 2.60 Å and 4 La at 3.27 Å", "Al": "4 Ga at 2.60 Å, 4 Zn at 3.03 Å and 4 La at 3.45 Å [distorted cuboctahedron]"}, "lowest_mixture_of_other_formulas": [{"formula": "LaZn2Ga2", "space_group": "I4/mmm", "share_of_atoms": 0.5, "formation_energy_eV_per_atom": -0.59, "structure_is_from": "Alexandria"}, {"formula": "LaZnGa2Al", "space_group": "I-4m2", "share_of_atoms": 0.5, "formation_energy_eV_per_atom": -0.575, "structure_is_from": "Alexandria"}], "energy_above_that_mixture_meV_per_atom": 1}, "structure": {"cell": {"a": 4.285, "c": 10.696}, "sites": [["La", "2g", 0, 0.5, 0.2523], ["Zn", "1a", 0, 0, 0], ["Zn", "2g", 0, 0.5, 0.6314], ["Ga", "1c", 0.5, 0.5, 0.5], ["Ga", "1d", 0, 0, 0.5], ["Ga", "2g", 0, 0.5, 0.8621], ["Al", "1b", 0.5, 0.5, 0]], "relaxed_in": "r²SCAN", "before_relaxation": {"source": "a calculated one from the Alexandria database", "space_group": "P-4m2", "cell": {"a": 4.323, "c": 10.735}, "sites": [["La", "2g", 0, 0.5, 0.2514], ["Zn", "1a", 0, 0, 0], ["Zn", "2g", 0, 0.5, 0.6316], ["Ga", "1c", 0.5, 0.5, 0.5], ["Ga", "1d", 0, 0, 0.5], ["Ga", "2g", 0, 0.5, 0.8622], ["Al", "1b", 0.5, 0.5, 0]]}}, "notes_on_the_results": {"notes": ["The formation energy is relative to double hcp La, hcp Zn, α-Ga and fcc Al.", "The relaxed crystal is itself among the listed phases, one from Alexandria.", "No lower state came from starting with parallel spins."]}, "run_times": {"relaxation_and_ground_state": ["The learned potential PET-MAD, first guess at the structure, which DFT may not use (10 atoms): 18 s on 4 vCPUs (Intel Xeon).", "r²SCAN single point, 5 runs (10 atoms): from 13 s (192 k-points, light settings) to 23 s (432 k-points) on 4 vCPUs (AMD EPYC), summing to 82 s.", "r²SCAN relaxation (10 atoms, 196 k-points, 7 steps): 32 s on 4 vCPUs (AMD EPYC).", "r²SCAN relaxation (10 atoms, 432 k-points, 4 steps): 12 s on 16 vCPUs (AMD EPYC).", "r²SCAN single point with band energies (10 atoms, 256 k-points, bands at 130 k-points): 13 s on 16 vCPUs (AMD EPYC).", "Together these used 15 vCPU-minutes."]}}